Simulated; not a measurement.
{"formula": "YCuOS", "space_group": "Pmmn", "property": "Bader charges", "method": {"name": "r²SCAN, with Bader's analysis of the density", "program": "our DFT code", "known_error": "In our tests on over 100 crystals, our DFT code's and VASP's mean charges of an element differed by 0.01 e in the median, and by about 0.3 e at most, in perchlorates, where our DFT code's match a calculation with all the electrons."}, "notes": ["A Bader charge is not an oxidation state: in a salt it's usually smaller, and in an alloy it also counts how the atoms share the space.", "Our own script averages the atoms' charges, and gives any maximum of the density on a bond between two like atoms of a non-metal or metalloid to those atoms.", "The remaining notes are on the crystal's structure and ground state.", "r²SCAN puts Cu's and Ag's filled d levels too high, so such a compound's gap is typically 0.6 to 1.1 eV too narrow, and can close."], "caution": "The crystal's structure or ground state is in some doubt; see the notes after the results.", "values": {"mean_charges_e": {"Y": 2.16, "Cu": 0.51, "O": -1.45, "S": -1.21}, "mean_basin_volumes_Å3": {"Y": 13.7, "Cu": 13.4, "O": 15.7, "S": 25.8}}, "structure": {"origin_choice": 2, "cell": {"a": 3.808, "b": 4.079, "c": 8.82}, "sites": [["Y", "2a", 0.25, 0.25, 0.1214], ["Cu", "2a", 0.25, 0.25, 0.5133], ["O", "2b", 0.25, 0.75, 0.0264], ["S", "2b", 0.25, 0.75, 0.6502]], "relaxed_in": "r²SCAN", "starting_structure": "a calculated one from the Alexandria database"}, "ground_state": {"method": "r²SCAN", "program": "our DFT code", "energy_above_hull_meV_per_atom": 71, "magnetic_order": "none"}, "notes_on_the_results": {"notes": ["The remaining notes are on the crystal's structure and ground state.", "Another structure of this formula, one built by analogy with a form of LaCuOS, in space group P4/nmm, lies 35 meV per atom below the crystal."]}, "run_times": {"this_property": ["Our DFT code, r²SCAN single point with Bader charges (8 atoms, 252 k-points): 12 s on 4 vCPUs (AMD EPYC)."]}}